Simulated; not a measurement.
{"formula": "Sc3HfCo4", "space_group": "Pmmm", "property": "surface energy and work function", "of": {"face": "(0 1 1)", "terminations": ["ScCo, with HfCo at 0.98 Å beneath it as cut", "ScCo, with ScCo at 1.01 Å and HfCo at 1.99 Å beneath it as cut"]}, "method": {"name": "r²SCAN on a slab", "program": "dft", "known_error": "In our r²SCAN tests on four faces of Fe and Ni, work functions were 0.25 to 1.0 eV too low, and Fe's mean surface energy matched measurement; other magnets' are untested."}, "notes": ["The slab was started in the crystal's magnetic order, and no other was tried at the face.", "The surface stress is rough: in our test on one face of a metal, it went from 0.8 to 1.9 N/m with the mesh and the thickness.", "The moments are sizes, for each element's outermost atoms, however deep those lie. Each is within a sphere whose radius is about 0.4 of its atom's shortest bond, so a change in that bond at the face changes the value by that alone.", "The cut breaks 32.0 Sc–Co (2.72 to 2.77 Å), 12.8 Co–Co (3.11 to 3.19 Å), 6.4 Hf–Co (2.72 Å), 6.4 Sc–Hf (3.16 Å) and 6.4 Sc–Sc (3.13 Å) bonds per nm², for the two new faces together.", "The slab's two sides differ, so its energy and stress are their means, and any pair of numbers is in the order of the terminations.", "The slab is bare and stoichiometric. A learned potential (PET-OMat) chose its cut and starting positions, from which r²SCAN relaxed it, with its middle held. A reconstruction may have been missed, and no other thickness was tried.", "The values leave out spin–orbit coupling.", "The remaining notes are on the crystal's structure and ground state.", "r²SCAN can give a metal moments that are too large, or that the real one lacks, and can choose the wrong order."], "structure": {"cell": {"a": 3.14, "b": 4.447, "c": 8.902}, "sites": [["Sc", "1a", 0, 0, 0], ["Sc", "2r", 0, 0.5, 0.2474], ["Hf", "1c", 0, 0, 0.5], ["Co", "1f", 0.5, 0.5, 0], ["Co", "1h", 0.5, 0.5, 0.5], ["Co", "2s", 0.5, 0, 0.2563]], "relaxed_in": "r²SCAN", "starting_structure": "a calculated one from the Alexandria database", "slab": {"atoms": 24, "thickness_A": 11.9, "surface_cell": {"a": 3.14, "b": 9.95, "gamma": 90.0}}}, "values": {"mean_surface_energy_J_per_m2": 2.22, "work_function_eV": [3.58, 3.44], "mean_tensile_surface_stress_averaged_over_directions_N_per_m": 1.1, "outer_atoms_move_out_from_slab_middle_A": [{"Sc": -0.06, "Co": -0.15}, {"Sc": -0.08, "Co": -0.17}], "moment_within_spheres_of_topmost_atoms_μB": [{"Sc": 0.39, "Co": 1.41}, {"Sc": 0.42, "Co": 1.46}], "their_moment_within_spheres_in_the_crystal_μB": [{"Sc": 0.33, "Co": 1.15}, {"Sc": 0.36, "Co": 1.15}]}, "ground_state": {"method": "r²SCAN", "program": "dft", "energy_above_hull_meV_per_atom": 0, "magnetic_order": "ferromagnetic"}, "notes_on_the_results": {"notes": ["Another cut of this face gives 2.25 J/m², as the mean of its two sides.", "Another cut of this face gives 2.26 J/m²."]}, "run_times": {"this_property": ["The learned potential PET-OMat, first guess at the structure, which DFT may not use (8 atoms): 9 s on 4 vCPUs (AMD EPYC).", "The learned potential PET-OMat, screening and relaxations of candidate slabs, 3 runs (at most 96 atoms): from 24 s (1 face) to 2.4 min (12 faces) on 16 vCPUs, summing to 3.3 min.", "r²SCAN relaxation in a fixed cell, 5 runs (spin-polarised, cell with vacuum): from 43 s (16 atoms, 108 k-points, 5 steps) to 12 min (24 atoms, 48 k-points, 7 steps) on 16 vCPUs, summing to 24 min.", "r²SCAN single point, 9 runs (spin-polarised): from 32 s (8 atoms, 1,836 k-points) to 7.1 min (48 atoms, 54 k-points, cell with vacuum) on 16 vCPUs, summing to 25 min.", "Together these used 14 vCPU-hours.", "These runs were for 5 cuts of its faces together."]}}